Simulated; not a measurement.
{"step": "WH* → W* + H*", "face": "W(110)", "about": "Part of a network of reactions for the thermal atomic layer deposition of W on itself. The slab was cut from the crystal at rev-vdW-DF2's lattice (a = 3.172 Å), and is 6.7 Å thick, with its lowest 50% of atoms held. In rev-vdW-DF2's tests of this slab with Cl, CO and an adatom, a finer k-mesh than the energies' moved an energy of adsorption by up to 0.04 eV (2.1%), a wider cell (where the site was the same) by 0.010 eV (0.5%), and more held layers by 0.02 eV (0.8%), where the percentages are of those energies' mean size.", "method": "Plane-wave PAW DFT in our DFT code. rev-vdW-DF2 made the structures and vibrations, from starts that learned potentials proposed, and r²SCAN+rVV10, optB88-vdW and RPBE are single points on those structures. optB88-vdW is close kin to rev-vdW-DF2, so their agreement shows little, and RPBE has no dispersion, so it binds large fragments too weakly. A star marks what is adsorbed. Each fragment is alone in its cell on a clean face, where a film that grows is crowded and rough. Energies are electronic, with no zero-point energy unless they say so. The slab is W64, with its lowest 32 atoms held, in a cell of 1.14 nm² by 22.5 Å, with a dipole correction. Its k-mesh is 3×3 for structures and 3×3 for energies, which are extrapolated from a Gaussian smearing of 0.2 eV. Each energy had a search for lower electronic states. rev-vdW-DF2's also tested for a magnet, and the other methods have spin only where it found one. Wavenumbers are with the slab held still, so by the reduced mass the stretch of a bond to one of its atoms is too low, by up to about half where that atom is much the lighter. Reactants and products are each at their lowest found, and apart, from runs that aren't among those timed here. Atoms count as bonded within 1.22 times the sum of their covalent radii plus 0.1 Å, and hollows of different stacking aren't told apart.", "search": "The learned potential PET-MAD began 18 scans and 40 guesses with the bonds half made, and refined the lowest, which it also tried at 24 other places. Another learned potential climbed from 32 copies of the lowest tops. DFT tried 3 of the lowest paths, and a lower one may exist. Moves between sites and conformers are taken to be faster than the step. One calculator jumped between all these structures, which is the likely cause of any warning on its trajectory's energy.", "known_errors": ["Against 15 barriers of small molecules on Ru, Rh, Ir and NiAl, derived from measurements (three are those of functionals that match molecular beams, one of them RPBE), the mean absolute error was 0.41 eV (46% of the mean size) in rev-vdW-DF2, 0.50 (55%) in r²SCAN+rVV10, 0.35 (39%) in optB88-vdW and 0.16 (18%) in RPBE. On average rev-vdW-DF2 put the 7 from the gas 0.56 eV (77%) too low, the 5 splittings on the surface 0.29 eV (31%) too low and the 3 recombinations 0.28 eV (22%) too high. In rev-vdW-DF2, 29 differences between them of over 0.2 eV (0.87 on average) were 58% off, and 86% had the right sign. So rev-vdW-DF2 missed our pass mark (0.2 eV and 25%, with differences under 50% off and 85% right in sign). RPBE met it. Trends between faces are barely tested. No measured case had a halogen, a precursor or a large ligand, or was on Mo or a silicide.", "In all 26 whole reactions that were checked against tabulated enthalpies (of metal halides, carbonyls and RuO₄), all four methods put the way from the gaseous precursor to the film too far uphill, by a mean 1.6 to 1.9 eV a molecule (47% to 57% of the mean size). Their spread doesn't show this error, and how it's shared among the steps is unknown.", "A random 162 steps were searched again on PET-MAD alone, about three times as hard and from another seed. In rev-vdW-DF2 its top was over 0.1 eV lower (about 14% of a typical barrier) in 24, and that much higher in 11. Only 10 of the lower ones were converged saddles that lead to the products, and those were at most 0.5 eV lower.", "As a test of the program alone, VASP made r²SCAN+rVV10 single points on the same structures for 1099 steps of smaller fragments without spin. Its barriers differed from our DFT code's by a mean 0.004 eV (0.6% of their mean size), and by at most 0.03."], "outcome": "The top is a saddle that was converged on DFT's forces, with a negative curvature along its mode. DFT relaxations from its two sides gave the structures before and after it. Those could stop at 0.05 eV/Å, so either may be a shelf and no true minimum.", "top_above_the_reactants_eV": {"rev-vdW-DF2": 0.14, "r²SCAN+rVV10": 0.08, "optB88-vdW": 0.17, "RPBE": 0.15, "range": "0.09 eV, 67% of their mean size (0.09 eV without RPBE)"}, "reaction_energy_eV": {"rev-vdW-DF2": -0.25, "r²SCAN+rVV10": -0.36, "optB88-vdW": -0.23, "RPBE": -0.27, "range": "0.13 eV, 47% of their mean size (0.13 eV without RPBE)", "signs": "agree"}, "rates": {"about": "By transition-state theory, at kT/h over the highest in free energy of the top and the two sides, with no tunnelling, diffusion or count of equivalent paths. Where two fragments meet, a constant is per site, and is to be multiplied by both coverages. The adsorbate's atoms vibrate harmonically on a rigid slab, with imaginary modes and those under 50 cm⁻¹ raised to that, which understates the entropy of what is loosely bound.", "°C": [200, 300, 400], "forward": {"rev-vdW-DF2_zero_point_change_to_the_top_eV": -0.06, "rev-vdW-DF2_prefactor_over_the_top_at_300_°C_per_s": "7.0e+12", "log10_rate_constant_per_s": {"rev-vdW-DF2": [11.9, 12.1, 12.3], "r²SCAN+rVV10": [12.5, 12.6, 12.7], "optB88-vdW": [11.6, 11.8, 12.0], "RPBE": [11.8, 12.0, 12.2], "range": [0.9, 0.8, 0.7], "range_without_RPBE": [0.9, 0.8, 0.7]}}, "backward": {"rev-vdW-DF2_zero_point_change_to_the_top_eV": -0.05, "rev-vdW-DF2_prefactor_over_the_top_at_300_°C_per_s": "9.8e+12", "log10_rate_constant_per_s": {"rev-vdW-DF2": [9.3, 10.0, 10.5], "r²SCAN+rVV10": [8.8, 9.6, 10.1], "optB88-vdW": [9.2, 9.9, 10.4], "RPBE": [9.0, 9.7, 10.3], "range": [0.5, 0.4, 0.4], "range_without_RPBE": [0.5, 0.4, 0.4]}}}, "in_rev-vdW-DF2": {"apart": {"WH*": "W to 4 W; H to 1 W", "W*": "W to 4 W", "H*": "H to 3 W"}, "along_the_path": {"before": {"eV_against_the_top_on_the_structures_mesh": -0.03, "parting_W1–H2_Å": 1.94, "bonded": "W to 4 W; H to 2 W"}, "top": {"eV_against_the_top_on_the_structures_mesh": 0.0, "parting_W1–H2_Å": 2.26, "bonded": "W to 4 W; H to 2 W"}, "after": {"eV_against_the_top_on_the_structures_mesh": -0.02, "parting_W1–H2_Å": 2.6, "bonded": "W to 4 W; H to 3 W"}}, "at_the_top": {"bonds_to_the_slab_Å": {"W1–W(s)": [2.46, 2.47, 2.66, 2.99], "H2–W(s)": [1.92, 2.09]}, "bader_charge_e": -0.48, "bader_charges_e": {"W1": -0.08, "H2": -0.4}, "work_function_eV": {"clean": 5.02, "with_it": 4.54}, "d_band_centre_of_the_bonded_atoms_when_clean_eV": 0.0, "largest_move_of_a_slab_atom_Å": 0.12, "wavenumbers_cm-1": "409i 56 116 187 678 1265", "structure_Å": "W1 0.00 0.00 1.85; H2 -2.17 -0.29 1.30; W(s) -1.10 -1.24 0.02; W(s) -1.97 1.40 0.09; W(s) 1.64 -1.18 0.12; W(s) 0.76 1.43 0.00"}}, "run_times": ["a search for a fragment's poses with the learned potential PET-MAD (66 atoms): 81 s on 16 vCPUs (Intel Xeon).", "a search for a step's saddles with the learned potential PET-MAD (66 atoms): 293 s on 16 vCPUs (Intel Xeon).", "rev-vdW-DF2 search for a saddle and its ends in our DFT code, with the learned potential PET-MAD choosing the steps, 2 runs (66 atoms): 321 to 1,674 s each on 16 vCPUs (AMD EPYC, Intel Xeon).", "rev-vdW-DF2 relaxation of a slab in our DFT code (64 atoms): 78 s on 16 vCPUs (Intel Xeon).", "rev-vdW-DF2 single point on a slab in our DFT code, with a search for lower electronic states, 3 runs (64 to 66 atoms): 35 to 337 s each on 16 vCPUs (AMD EPYC).", "r²SCAN+rVV10 single point on a slab in our DFT code, with a search for lower electronic states, 2 runs (64 to 66 atoms): 196 to 322 s each on 16 vCPUs (Intel Xeon).", "optB88-vdW single point on a slab in our DFT code, with a search for lower electronic states, 2 runs (64 to 66 atoms): 75 to 232 s each on 16 vCPUs (AMD EPYC, Intel Xeon).", "RPBE single point on a slab in our DFT code, with a search for lower electronic states, 2 runs (64 to 66 atoms): 36 to 54 s each on 16 vCPUs (AMD EPYC).", "searches for saddles and their ends with a learned potential, and not DFT (66 atoms): 9 s on one shared H100.", "rev-vdW-DF2 force constants of an adsorbate by finite differences in our DFT code (66 atoms): 410 s on 16 vCPUs (Intel Xeon)."]}